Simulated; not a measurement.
{"formula": "Rh5Pt6Cu", "space_group": "Immm", "property": "magnetic ground state among collinear orders", "method": {"name": "r²SCAN", "program": "dft", "known_error": "On metals with no moment on V to Ni or in an f shell in our tests, it told rightly whether a magnet has a net moment or is an antiferromagnet in 4 of 7, gave moments to 7 of 18 that have no magnetic order, and made weak magnets' moments several times too large. Its competing phases and elements may have used any of our builds. Put on one zero, their energies agreed within 0.13 meV per atom in nine of ten, but about one magnetic run in fifty ended in another state."}, "notes": ["The moments are spins alone, and a site's is that within a sphere whose radius is about 0.4 of its atom's shortest bond.", "A label such as Rh1 counts that element's sites, in the structure's order.", "The values with spin–orbit coupling rest on a further run, with no atom moved and the spins started along c. All the others leave it out.", "The polarisation is averaged over about 0.1 eV.", "The magnetic orders were compared without spin–orbit coupling, which is strong on Rh, and can change which is lowest.", "r²SCAN can give a metal moments that are too large, or that the real one lacks, and can choose the wrong order."], "caution": "Some of these results are doubtful; see the notes after them.", "values": {"magnetic_order": "ferromagnetic", "kind_of_order_is_decided_in_this_method": true, "net_moment_μB_per_formula_unit": 4.76, "magnetisation_T": 0.32, "site_moments_μB": {"Rh1": 0.88, "Rh2": 0.66, "Rh3": 0.48, "Pt1": 0.31, "Pt2": 0.26, "Cu": 0.09}, "spin_polarisation_at_fermi_level_percent": 4, "with_spin_orbit": {"sizes_of_spin_moments_μB": {"Rh": {"from": 0.3, "to": 0.63}, "Pt": 0.18}, "net_spin_moment_μB_per_formula_unit": 3.15}, "without_it_on_the_same_k_points": {"sizes_of_spin_moments_μB": {"Rh": {"from": 0.45, "to": 0.85}, "Pt": 0.26}, "net_spin_moment_μB_per_formula_unit": 4.5}, "list_of_orders": [{"order": "parallel spins", "energy_meV_per_magnetic_atom": 0}, {"order": "spins opposed in half of the Pt1–Rh2 pairs at 2.72 Å, none of the Rh1–Rh1 pairs at 3.86 Å and 1/4 of the Pt1–Rh3 pairs at 4.73 Å (0.3 to 0.8 μB on Rh and 0.2 μB on Pt)", "energy_meV_per_magnetic_atom": 8.2}, {"order": "spins opposed in none of the Rh1–Rh1 pairs at 3.86 Å and half of the Pt1–Rh3 pairs at 4.73 Å (0.3 to 0.7 μB on only 3/5 of the Rh and 0.2 μB on Pt)", "energy_meV_per_magnetic_atom": 10.0}]}, "structure": {"cell": {"a": 3.861, "b": 7.744, "c": 11.566}, "sites": [["Rh", "2a", 0, 0, 0], ["Rh", "4i", 0, 0, 0.3328], ["Rh", "4j", 0.5, 0, 0.166], ["Pt", "4h", 0, 0.2462, 0.5], ["Pt", "8l", 0, 0.2524, 0.1657], ["Cu", "2d", 0.5, 0, 0.5]], "relaxed_in": "r²SCAN", "starting_structure": "a calculated one from the Alexandria database"}, "ground_state": {"method": "r²SCAN", "program": "dft", "energy_above_hull_meV_per_atom": 23}, "notes_on_the_results": {"notes": ["By their coarse meshes of k-points, the list's energies can be several meV off.", "This is the lowest state found from 33 collinear starts. The list's distances and energies, per Rh, are from rougher runs with fewer k-points, on the structure relaxed from parallel spins. With the two compared states relaxed and with the full k-points, the best other state lies 7.0 meV per Rh higher. The list leaves out further states, from +12.2 up."]}}